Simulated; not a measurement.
{"formula": "Dy3WO6(BO3)", "space_group": "P6_3", "property": "electric field gradients and quadrupole couplings", "method": {"name": "r²SCAN", "program": "our DFT code", "known_error": "In our tests on 74 crystals, 83 quadrupole couplings of various elements lay typically 10% from the measured ones, and within 25% four times in five, though small ones can be far off."}, "notes": ["The gradients are for atoms at rest. Vzz is the tensor's principal value of largest size. A coupling is the size of eQVzz/h, for the isotope's tabulated quadrupole moment Q (Stone, IAEA, INDC(NDS)-0833, 2021). A site's number counts its element's sites in the structure's order.", "Spin–orbit coupling is left out, which can move the gradients at and beside W. In our tests it moved some heavy elements' by next to nothing, and Bi's in Bi₂Se₃ by over half.", "We haven't compared a gradient at W with measurement, so the known error doesn't cover it.", "Any hyperfine field from the 4f moments of Dy is left out.", "The remaining notes are on the crystal's structure and ground state.", "Dy is calculated as trivalent, with its 4f electrons held in the core, so their moment and levels are left out. Its PAW file is pslibrary's, regenerated with an added f projector that was set by agreement with VASP.", "The gap in r²SCAN is usually too narrow, but the 4f levels that are left out, above all Pr's and Tb's, can really lie inside a wide gap, and make the real one narrower still.", "The ground state's values with spin–orbit coupling are our DFT code's without it, plus the changes that VASP finds in r²SCAN, since our DFT code can't add it with our PAW files that hold 4f electrons in the core."], "caution": "Some of these results are doubtful; see the notes after them.", "values": {"sites": {"Dy": {"Vzz_1e21_V_per_m2": null}, "W": {"Vzz_1e21_V_per_m2": -26.1, "asymmetry": 0.0}, "B": {"Vzz_1e21_V_per_m2": 2.76, "asymmetry": 0.0, "Vzz_axis": "along c", "isotope": "11B", "quadrupole_coupling_size_MHz": 2.71, "highest_NQR_line_MHz": 1.35}, "O1": {"Vzz_1e21_V_per_m2": -4.03, "asymmetry": 0.99, "isotope": "17O", "quadrupole_coupling_size_MHz": 2.5, "highest_NQR_line_MHz": 0.661}, "O2": {"Vzz_1e21_V_per_m2": -3.05, "asymmetry": 0.42, "isotope": "17O", "quadrupole_coupling_size_MHz": 1.89, "highest_NQR_line_MHz": 0.548}, "O3": {"Vzz_1e21_V_per_m2": -2.87, "asymmetry": 0.9, "isotope": "17O", "quadrupole_coupling_size_MHz": 1.78, "highest_NQR_line_MHz": 0.477}}}, "structure": {"cell": {"a": 8.443, "c": 5.335}, "sites": [["Dy", "6c", 0.083, 0.358, 0], ["W", "2b", "1/3", "2/3", 0.458], ["B", "2a", 0, 0, 0.3348], ["O", "6c", 0.0543, 0.182, 0.3444], ["O", "6c", 0.1328, 0.6183, 0.2234], ["O", "6c", 0.1974, 0.7321, 0.6661]], "relaxed_in": "r²SCAN", "starting_structure": "a calculated one from the Materials Project"}, "ground_state": {"method": "r²SCAN", "program": "our DFT code", "energy_above_hull_meV_per_atom": 9, "magnetic_order_without_4f_moments": "none"}, "notes_on_the_results": {"notes": ["In 10²¹ V/m², Vzz comes out as −16.7 (asymmetry 0.35) at Dy. That isn't given as a value, since the 4f electrons are frozen as a round shell, which leaves out their own gradient.", "By Löwdin's projections, B's p orbital along the axis of Vzz holds 0.55 electrons, and the two across it 0.66 each on average. These counts move charge from anions to cations, so they compare only between sites with like neighbours, and to about 0.03 electron. In our tests an imbalance of under 0.2 electron followed the gradient poorly.", "Where the asymmetry is near 1, Vzz's sign and axis say little."]}, "run_times": {"this_property": ["Our DFT code, r²SCAN single point with electric field gradients (28 atoms, 175 k-points): 12 s on 16 vCPUs (AMD EPYC).", "Our DFT code, r²SCAN single point (28 atoms, 175 k-points): 16 s on 16 vCPUs (AMD EPYC).", "Together these used 7.5 vCPU-minutes."]}}